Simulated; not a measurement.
{"formula": "LiScS2", "space_group": "R-3m", "property": "Seebeck coefficient against doping and temperature", "of": {"carriers": "electrons"}, "method": {"name": "Boltzmann equation at a constant relaxation time, on HSE06's bands with spin–orbit coupling, as our own script fitted them to its levels and r²SCAN's", "program": "The DFT code and BoltzTraP2 26.3.1", "known_error": "In our only tests with gaps over 1 eV in r²SCAN, on three oxides and TiCoSb, whose gaps reach 2.2 eV, it fell short of all 14 measured coefficients, typically by a third."}, "notes": ["BoltzTraP2 interpolated the bands from 328 k-points that symmetry leaves distinct, and misses further points near the edges by about 1 meV.", "Each mass is that of one parabolic band with as many electrons and the same conductivity or Seebeck coefficient.", "The values without an axis are for grains of all orientations side by side.", "While one sign of carrier conducts, the coefficient depends on how the relaxation time changes with energy, and not on its length. The second set of values has scattering in proportion to the density of states, which in doped crystals missed measurements by more, nearly always falling short, and sometimes had the wrong sign.", "The highest power factor is sought among the dopings of 10¹⁷ to 10²¹ per cm³ that give the coefficient the carriers' own sign, and leave the Fermi level within 0.5 eV of the gap.", "Doping only moves the Fermi level in the static crystal's bands, which is crude at 10²¹ per cm³. Phonon drag and polarons are left out, and whether the crystal can be so doped or so heated isn't calculated.", "The remaining notes are on the crystal's structure and ground state.", "The gap in r²SCAN is typically 20 to 30% too narrow, by our tests."], "values": {"net_doping_per_cm3": [1e+18, 1e+19, 1e+20, 1e+21], "seebeck_coefficient_microvolt_per_K": {"300 K": [-540, -344, -160, -45], "600 K": [-632, -434, -241, -87], "900 K": [-686, -488, -293, -123]}, "seebeck_coefficient_with_scattering_by_density_of_states_microvolt_per_K": {"300 K": [-490, -294, -120, -23], "600 K": [-580, -382, -192, -49], "900 K": [-631, -433, -239, -74]}, "seebeck_coefficient_by_axis_microvolt_per_K": {"a": {"300 K": [-541, -344, -161, -46], "600 K": [-633, -435, -243, -89], "900 K": [-690, -492, -297, -128]}, "c": {"300 K": [-538, -342, -158, -41], "600 K": [-626, -429, -236, -78], "900 K": [-676, -478, -283, -107]}}, "conductivity_over_relaxation_time_1e18_per_ohm_m_s": {"300 K": [0.051, 0.51, 5.0, 44], "600 K": [0.049, 0.49, 4.8, 43], "900 K": [0.046, 0.46, 4.6, 42]}, "conductivity_over_relaxation_time_by_axis_1e18_per_ohm_m_s": {"a": {"300 K": [0.057, 0.57, 5.6, 50], "600 K": [0.054, 0.54, 5.4, 50], "900 K": [0.052, 0.52, 5.2, 48]}, "c": {"300 K": [0.04, 0.4, 3.9, 32], "600 K": [0.037, 0.37, 3.6, 31], "900 K": [0.034, 0.34, 3.4, 29]}}, "fermi_level_above_the_conduction_band_bottom_eV": {"300 K": [-0.1, -0.04, 0.04, 0.23], "600 K": [-0.25, -0.13, 0.0, 0.22], "900 K": [-0.43, -0.25, -0.06, 0.2]}, "conductivity_mass_in_electron_masses": {"300 K": [0.55, 0.55, 0.56, 0.64], "600 K": [0.58, 0.58, 0.59, 0.65], "900 K": [0.61, 0.61, 0.62, 0.67]}, "seebeck_mass_in_electron_masses": {"300 K": [1.4, 1.4, 1.4, 1.5], "600 K": [1.5, 1.5, 1.5, 1.5], "900 K": [1.5, 1.5, 1.5, 1.6]}, "highest_power_factor_over_relaxation_time_1e10_W_per_m_K2_s": {"300 K": 13, "600 K": 36, "900 K": 64}, "doping_at_that_power_factor_per_cm3": {"300 K": 1e+20, "600 K": 4e+20, "900 K": 8e+20}, "seebeck_coefficient_at_that_power_factor_microvolt_per_K": {"300 K": -136, "600 K": -136, "900 K": -137}, "gap_of_these_bands_eV": 2.48}, "structure": {"cell": {"a": 3.691, "c": 18.228}, "sites": [["Li", "3a", 0, 0, 0], ["Sc", "3b", 0, 0, 0.5], ["S", "6c", 0, 0, 0.2466]], "relaxed_in": "r²SCAN", "starting_structure": "a calculated one from the Materials Project"}, "ground_state": {"method": "r²SCAN", "program": "dft", "energy_above_hull_meV_per_atom": 0, "magnetic_order": "none"}, "notes_on_the_results": {"notes": ["The bands are r²SCAN's, corrected by a fit to HSE06's own levels at 58 k-points. Near the edges the fit misses a point that is left out of it by about 1 meV, on average.", "The bands have a gap of 2.48 eV, against a gap of 1.84 eV in r²SCAN with spin–orbit coupling.", "Within 0.3 eV of their bottom, the conduction bands have minima at the zone-boundary point k = (0, 0.5, 1) (3 valleys). Here k is in the reciprocal axes of the conventional cell. Valleys with a barrier of under 15 meV between them count as one."]}, "run_times": {"this_property": ["r²SCAN+SOC single point with band energies, 3 runs (4 atoms, 108 k-points): from 5 s (bands at 10 k-points) to 8 s (bands at 58 k-points) on 4 vCPUs (Intel Xeon), summing to 18 s.", "r²SCAN+SOC single point with band energies, 2 runs (4 atoms, 108 k-points): 7 s (bands at 147 k-points) and 8 s (bands at 160 k-points) on 16 vCPUs (AMD EPYC).", "Gaussian-process model of a hybrid's correction to the bands, 3 runs: 1 s each on 4 vCPUs (AMD EPYC), summing to 3 s.", "HSE06+SOC single point with band energies, 2 runs (4 atoms, 64 k-points, light settings): 13 s (bands at 20 k-points) and 19 s (bands at 28 k-points) on 16 vCPUs (AMD EPYC).", "BoltzTraP2, band interpolation and Boltzmann transport (4 atoms, 5 bands, 328 irreducible k-points): 7 s on 4 vCPUs (AMD EPYC).", "BoltzTraP2, band interpolation and search for valleys (4 atoms, 5 bands, 328 irreducible k-points): 5 s on 4 vCPUs (AMD EPYC).", "Together these used 15 vCPU-minutes."]}}